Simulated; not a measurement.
{"formula": "AgF3", "space_group": "P6_122", "property": "elastic stiffness", "method": {"name": "r²SCAN, from the stresses under strains of about 1% with the atoms relaxed, at 0 K", "program": "dft", "known_error": "In our tests of r²SCAN on semiconductors and insulators without moments, the bulk modulus was typically 6% from the measured one (167 crystals), and the shear modulus 4%, mostly too high (57)."}, "notes": ["The constants are the independent ones, in Voigt's notation, with x along a and y in the plane of a and b.", "The first three moduli are a polycrystal's, as Hill's means of Reuss's and Voigt's bounds, and they give the sound speeds and the Debye temperature. The hydrostatic bulk modulus is a single crystal's, in the limit of zero pressure. The minimum conductivity is Cahill's estimate of what vibrations alone would carry in the same solid fully disordered, at high temperature, and isn't the crystal's.", "An elastically stable crystal can still have unstable vibrations.", "The remaining notes are on the crystal's structure and ground state.", "In our tests on oxides and fluorides of Cu or Ag that is beyond divalent, the gap in r²SCAN was typically 45 to 65% narrower than HSE06's, which may itself be too wide."], "values": {"bulk_modulus_GPa": 37.2, "shear_modulus_GPa": 14.4, "young_modulus_GPa": 38.3, "poisson_ratio": 0.33, "elastically_stable": true, "elastic_constants_GPa": {"C11": 45.2, "C12": 26.5, "C13": 33.3, "C33": 72.1, "C44": 23.1}, "density_g_per_cm3": 4.86, "hydrostatic_bulk_modulus_GPa": 35.7, "bulk_modulus_bounds_GPa": [35.7, 38.7], "shear_modulus_bounds_GPa": [13.1, 15.7], "universal_anisotropy_index": 1.1, "bulk_over_shear_modulus": 2.58, "young_moduli_along_x_y_z_GPa": [25.7, 25.7, 41.2], "linear_compressibilities_along_x_y_z_per_TPa": [13.1, 13.1, 1.73], "longitudinal_sound_speed_km_per_s": 3.41, "transverse_sound_speed_km_per_s": 1.72, "mean_sound_speed_km_per_s": 1.93, "debye_temperature_K": 238, "minimum_lattice_thermal_conductivity_W_per_m_K": 0.65}, "structure": {"cell": {"a": 5.032, "c": 15.417}, "sites": [["Ag", "6b", 0.2792, 0.5584, 0.25], ["F", "6a", 0.2316, 0, 0], ["F", "12c", 0.1315, 0.4615, 0.6634]], "relaxed_in": "r²SCAN", "starting_structure": "a calculated one from the Materials Project"}, "ground_state": {"method": "r²SCAN", "program": "dft", "energy_above_hull_meV_per_atom": 0, "magnetic_order": "none"}, "run_times": {"this_property": ["r²SCAN relaxation in a fixed cell for the elastic constants, 5 runs (24 atoms, 192 k-points): from 22 s (3 steps) to 95 s (6 steps) on 16 vCPUs (AMD EPYC), summing to 4.3 min.", "r²SCAN single point for the elastic constants (24 atoms, 192 k-points): 22 s on 4 vCPUs (AMD EPYC).", "Together these used 71 vCPU-minutes."]}}